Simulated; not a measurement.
{"formula": "Cu2InGaS4", "space_group": "I-4", "property": "barrier to an ion's migration", "of": {"ion": "Cu", "charge": 1, "mechanism": "vacancy", "path": "the easiest"}, "method": {"name": "HSE06 in a supercell, on paths from nudged elastic bands in the learned potential PET-MAD", "program": "The DFT code, with UPET 0.3.1 and ASE 3.30 for the paths", "known_error": "In our tests on 21 barriers of charged defects in insulators, nearly all of them vacancies, HSE06 missed the measured one by 0.16 eV on average and was too low in 17, where r²SCAN missed by 0.13 eV."}, "notes": ["The barrier is the least energy, above the lowest form of one isolated vacancy, at which the hops that were found join into an endless path. The energy to make the vacancy, its binding to other defects, and zero-point motion are left out.", "The supercell has 64 atoms and repeats every 10.8 Å, with the crystal's lattice held. The vacancy is made by removing Cu⁺, against a uniform background charge, so no polaron goes with it. The lattice is r²SCAN's, and HSE06's own could give another barrier. The potential has no notion of charge, so its own energies may be those of another charge.", "The potential's own figures and the size corrections come from structures that the learned potential PET-MAD relaxed and DFT didn't. The potential was trained on r²SCAN, and has no notion of charge.", "Each energy has its own size correction, for the strain between the defect and its periodic copies, which the potential finds in a cell of 320 atoms.", "HSE06 samples the supercell's whole zone with a mesh of 9 k-points.", "An element's sites are numbered in the order in which the structure lists them.", "The search follows a limited number of forms and hops, and can miss a lower path.", "Fixed settings of the search for hops, unless a run says otherwise: BFGS relaxes the defect's forms to 0.015 eV/Å or for 150 steps, whichever comes first. Each hop is first relaxed halfway along, in up to 5 of the roomiest ways past the atoms in between. Only hops that may bear on a barrier, and a few more, get a band, by one of those ways. Another way gets one only if its middle lies below that band's top, so a lower way can be missed. A band starts with 5 to 9 images between its ends, and has springs of 1 eV/Å² and the improved tangent. FIRE moves it to 0.3 eV/Å or for 25 steps, and then, with its top image climbing and looser limits for the others, to 0.04 eV/Å or for 80 steps. A band that passes a resting place is split there. A top image that hasn't settled is then moved on its own, by BFGS. A hop is given up if its ends relax to other places, if over 0.12 eV/Å is left on its top image, or if an atom jumps over 2.2 Å between images. In a larger cell BFGS relaxes each form and saddle to 0.01 eV/Å or for 110 steps, with a saddle kept from moving along its unstable mode, or along its band if none is found. It counts as lost there if its fastest atom's distance to one of its 4 nearest neighbours changes by over 0.3 Å. Any band still running 120 minutes into the search is stopped, and so is any relaxation at 180 minutes.", "Fixed settings of the denser bands in PET-MAD: up to 12 hops that still have no saddle, and may decide the easiest path or the barrier that was asked for, get such bands from two starts, and keep the lower. Those have 7 to 35 images between their ends, whatever number the run has set, and springs of 5 eV/Å². FIRE moves them whole for up to 250 steps, and only then do their top images climb, by BFGS. They are given up 220 minutes into the search, and in this potential the search's other two limits on time are 180 minutes longer than usual.", "Fixed settings of DFT's correction of a hop: it takes up to 10 quasi-Newton steps, which start from the potential's force constants and move no atom over 0.2 Å. They end once the next is predicted to change the energy by under 0.02 eV, or 0.06 after the last that is allowed, and that change is added. A saddle whose first forces reach 0.15 eV/Å (rms) is also tested by a step off it, if any step is left. HSE06 takes its own such steps after the semilocal functional's, from that one's geometry and force constants wherever it has settled the cell.", "The remaining notes are on the crystal's structure and ground state.", "r²SCAN puts Cu's and Ag's filled d levels too high, so such a compound's gap is typically 0.6 to 1.1 eV too narrow, and can close."], "values": {"barrier_eV": 1.04, "path_crosses_the_crystal": "in all three directions", "hops_calculated_in_DFT": [{"between": "Cu2 and Cu1", "length_Å": 3.83, "direction": "along ⟨201⟩", "saddle_above_the_lowest_form_eV": 1.04}, {"between": "Cu2 and Cu2", "length_Å": 5.42, "direction": "along a", "saddle_above_the_lowest_form_eV": 1.31}], "energy_above_the_lowest_form_eV": {"Cu2": 0.0, "Cu1": 0.0}, "neighbours_of_the_moving_ion": {"at_the_limiting_saddle": "3 S at 2.18 to 2.50 Å and 1 Ga at 2.77 Å", "nearest_other_atom_there": "S at 2.94 Å", "nearest_S_there_had_they_not_moved": "1.90 to 2.64 Å", "nearest_S_when_it_is_on_its_lattice_site": "4 at 2.30 Å"}, "size_correction_in_the_barrier_eV": -0.01, "by_the_learned_potential_alone": {"barrier_eV": 1.06, "energies_along_the_limiting_hop_without_size_correction_eV": [0.0, 0.21, 0.68, 1.07, 1.0, 0.88, 0.56, 0.19, 0.01], "limiting_hop_bows_by_Å": 0.9}}, "structure": {"cell": {"a": 5.416, "c": 10.839}, "sites": [["Cu", "2a", 0, 0, 0], ["Cu", "2c", 0, 0.5, 0.25], ["In", "2b", 0, 0, 0.5], ["Ga", "2d", 0, 0.5, 0.75], ["S", "8g", 0.2342, 0.2363, 0.8685]], "relaxed_in": "r²SCAN", "starting_structure": "a calculated one from the Open Quantum Materials Database"}, "ground_state": {"method": "r²SCAN", "program": "dft", "energy_above_hull_meV_per_atom": 4, "magnetic_order": "none"}, "notes_on_the_results": {"notes": ["As the potential relaxes it, without DFT, the vacancy is lowest at Cu2. It is 0.01 eV higher at Cu1.", "For comparison, r²SCAN by the DFT code puts the limiting saddle 1.09 eV above the same form of the vacancy, with the same correction for the cell's size, where HSE06 has 1.04. r²SCAN's forces were already small for the vacancy and the saddle, which it left as the potential had relaxed them.", "On the vacancy as the potential had relaxed it, HSE06 found forces of 0.22 eV/Å (rms), and took 1 step, which moved atoms by up to 0.04 Å. On the saddle as the potential had relaxed it, HSE06 found forces of 0.23 eV/Å (rms), and took 1 step, which moved atoms by up to 0.13 Å.", "Of 3 candidate hops, the potential has a finished band for each. With no correction for the cell's size, it has the limiting hop's top at 1.07 eV. The lowest hop that this calculation left to the potential is one from Cu1 to Cu1, of 5.42 Å along a, with its top at 1.49 eV.", "In the supercell the potential has 1.07 eV for the saddle that limits its own easiest path, and on the same structures, with no atom moved, a second potential, PET-OMat, has 1.07 eV."]}, "run_times": {"this_property": ["HSE06 single point (8 atoms, 4×4×4 k-mesh): 16 s on 16 vCPUs (AMD EPYC).", "HSE06 single point, 10 runs (63 atoms, 9 k-points, charged cell): 82 s to 2.6 min each on 32 vCPUs (AMD EPYC), summing to 18 min.", "r²SCAN single point (8 atoms, 4×4×4 k-mesh): 7 s on 4 vCPUs (AMD EPYC).", "r²SCAN single point, 4 runs (63 atoms, 9 k-points, charged cell): 14 to 32 s each on 16 vCPUs, summing to 85 s.", "The learned potential PET-MAD, relaxations and nudged elastic bands for a vacancy's hops, then single points of the smaller cell in PET-OMat (63 atoms, at least 3 paths, minima and saddles relaxed again with 319 atoms): 3.2 min on 16 vCPUs (AMD EPYC).", "The learned potential PET-MAD, finite-difference Hessian to precondition DFT's steps, 4 runs (63 atoms): 71 to 76 s each on 4 vCPUs (AMD EPYC), summing to 4.9 min.", "Together these used 11 vCPU-hours."]}}